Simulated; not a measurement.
{"fragment": "AlH(CH3)", "formula": "AlCH4", "face": "Al₃Ti(110)", "about": "Part of a network of reactions for the thermal atomic layer deposition of Al3Ti on itself. The slab was cut from the crystal at rev-vdW-DF2's lattice (a = 3.833, c = 8.610 Å), and is 8.1 Å thick, with its lowest 57% of atoms held and Al outermost. In rev-vdW-DF2 it had the lowest surface energy of 23 endings of 9 low-index faces that aren't polar, each in its smallest cell, at chemical potentials midway between those of the film's equilibria with its two neighbouring solids. In rev-vdW-DF2's tests of this slab with Cl, CO and an adatom, a finer k-mesh than the energies' moved an energy of adsorption by up to 0.03 eV (1.9%), a wider cell (where the site was the same) by 0.007 eV (0.5%), and more held layers by 0.07 eV (4.5%), where the percentages are of those energies' mean size.", "method": "Plane-wave PAW DFT. rev-vdW-DF2 made the structures and vibrations, from starts that learned potentials proposed, and r²SCAN+rVV10, optB88-vdW and RPBE are single points on those structures. optB88-vdW is close kin to rev-vdW-DF2, so their agreement shows little, and RPBE has no dispersion, so it binds large fragments too weakly. A star marks what is adsorbed. Each fragment is alone in its cell on a clean face, where a film that grows is crowded and rough. Energies are electronic, with no zero-point energy unless they say so. The slab is Al66Ti18, with its lowest 48 atoms held, in a cell of 1.40 nm² by 25 Å, with a dipole correction. Its k-mesh is 2×2 shifted for structures and 3×3 shifted for energies, which are extrapolated from a Gaussian smearing of 0.2 eV. Each energy had a search for lower electronic states. rev-vdW-DF2's also tested for a magnet, and the other methods have spin only where it found one. Free molecules and solids were relaxed in rev-vdW-DF2 too, in cells and meshes of their own, and each method has one cutoff for them and the slab. Atoms count as bonded within 1.22 times the sum of their covalent radii plus 0.1 Å, and hollows of different stacking aren't told apart. Wavenumbers are with the slab held still, so by the reduced mass the stretch of a bond to one of its atoms is too low, by up to about half where that atom is much the lighter.", "search": "The learned potential PET-MAD relaxed 40 starts, which were made by docking it at random sites. It then tried 16 changes to the lowest. Another learned potential relaxed 96 more starts. DFT relaxed 4 of the proposed structures.", "known_errors": ["Against 9 binding energies of H, O and small molecules on Ru, Rh and Ir, derived from measurements, the mean absolute error was 0.33 eV (29% of the mean size) in rev-vdW-DF2, 0.49 (43%) in r²SCAN+rVV10, 0.33 (29%) in optB88-vdW and 0.29 (25%) in RPBE. In rev-vdW-DF2, all of them were too strong. RPBE's error is mostly that of NH₃ and two alkanes, which it binds too weakly or not at all. In rev-vdW-DF2, 7 differences between them of over 0.2 eV (0.61 on average) were 25% off, and 100% had the right sign. So rev-vdW-DF2 missed our pass mark (0.2 eV and 25%, with differences under 50% off and 85% right in sign). Trends between faces are barely tested. No measured case had a halogen, a precursor or a large ligand, or was on Mo or a compound.", "In all 26 whole reactions that were checked against tabulated enthalpies (of metal halides, carbonyls and RuO₄), all four methods put the way from the gaseous precursor to the film too far uphill, by a mean 1.6 to 1.9 eV a molecule (47% to 57% of the mean size). Their spread doesn't show this error, and how it's shared among the steps is unknown.", "A random 75 early fragments were searched again, about three times as hard and from another seed. In rev-vdW-DF2 that found a state over 0.1 eV lower (3% of a mean formation energy) in 6 of them, by at most 0.8 eV. The larger ones among them had had about 50 to 65 starts on PET-MAD, where later ones have 112."], "first_starts_that_became_something_else_on_PET-MAD": {"AlH* + CH3*": 1, "Al(CH3)* + H*": 1}, "formation_energy_eV": {"reaction": "Al(solid) + CH4(g) → AlH(CH3)*", "rev-vdW-DF2": -0.17, "r²SCAN+rVV10": -0.22, "optB88-vdW": -0.26, "RPBE": 0.16, "range": "0.42 eV, 207% of their mean size (0.09 eV without RPBE)", "signs": "differ, but only by RPBE's"}, "in_rev-vdW-DF2": {"bonded": "Al to 3 Al and 1 Ti; H to 1 Al", "bonds_to_the_slab_Å": {"Al1–Al(s)": [2.66, 2.86, 2.98], "Al1–Ti(s)": [2.67], "H6–Al(s)": [1.73]}, "own_bonds_Å": {"Al1–C2": 1.97, "C2–H3": 1.1, "C2–H4": 1.1, "C2–H5": 1.1, "Al1–H6": 1.84}, "bader_charge_e": -0.55, "bader_charges_e": {"Al1": 1.02, "C2": -0.71, "H3": 0.0, "H4": -0.01, "H5": 0.01, "H6": -0.86}, "work_function_eV": {"clean": 4.3, "with_it": 4.29}, "d_band_centre_of_the_bonded_atoms_when_clean_eV": 1.23, "largest_move_of_a_slab_atom_Å": 0.16, "wavenumbers_cm-1": "64 69 107 136 195 206 471 615 618 640 1015 1166 1357 1392 1394 2927 3003 3009", "poses_and_their_eV_above_it_on_the_structures_mesh": [["Al to 3 Al and 1 Ti; H to 1 Al", 0.0], ["Al to 3 Al and 1 Ti; H to 1 Ti", 0.24], ["Al to 5 Al; H to 1 Al", 0.46]], "structure_Å": "Al1 0.00 0.00 1.36; C2 -0.54 0.43 3.20; H3 0.28 0.94 3.74; H4 -1.41 1.10 3.22; H5 -0.79 -0.48 3.77; H6 1.18 -1.37 1.73; Ti(s) -0.20 0.23 -1.29; Al(s) -1.57 -1.94 -0.04; Al(s) 1.18 2.37 -0.01; Al(s) 1.25 -2.00 0.13"}, "run_times": ["a search for a fragment's poses with the learned potential PET-MAD (90 atoms): 169 s on 16 vCPUs (AMD EPYC).", "relaxations with a learned potential, and not DFT (90 atoms): 10 s on one shared H100.", "rev-vdW-DF2 relaxation of a slab, 5 runs (84 to 90 atoms): 22 to 271 s each on 16 vCPUs (AMD EPYC, Intel Xeon).", "rev-vdW-DF2 single point on a slab, with a search for lower electronic states, 3 runs (84 to 90 atoms): 16 to 228 s each on 16 vCPUs (AMD EPYC).", "r²SCAN+rVV10 single point on a slab, with a search for lower electronic states, 2 runs (84 to 90 atoms): 87 to 163 s each on 16 vCPUs (AMD EPYC, Intel Xeon).", "optB88-vdW single point on a slab, with a search for lower electronic states, 2 runs (84 to 90 atoms): 23 to 56 s each on 16 vCPUs (AMD EPYC, Intel Xeon).", "RPBE single point on a slab, with a search for lower electronic states, 2 runs (84 to 90 atoms): 21 to 33 s each on 16 vCPUs (AMD EPYC).", "rev-vdW-DF2 force constants of an adsorbate by finite differences in the DFT code (90 atoms): 717 s on 16 vCPUs (Intel Xeon)."]}